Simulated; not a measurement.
{"reaction": "[AlMe2(OMe)]2 → 2 AlMe2(OMe)", "what": "Splitting the dimer of methoxodimethylaluminium, in the gas", "ligands": {"Me": "methyl", "OMe": "methoxo"}, "about": "Each species is calculated as one uncharged molecule in vacuum, in its lowest form found, whatever its form in a real solid, liquid or vapour. Molecules are chosen to fill series, and some have never been made.", "series": ["Splitting the dimer of MMe2(OMe), in the gas", "Splitting the dimer of Al(OMe)Z2, in the gas", "Splitting the dimer of AlMe2Z, in the gas"], "method": {"program": "The DFT code, in Gaussian basis sets, with all electrons and scalar relativity (X2C).", "structures": "Shapes, conformers and spins were searched with the learned potential OrbMol-v2. The lowest few of each spin were then relaxed in PBE0-D3(BJ), which also gave the harmonic vibrations. That used x2c-TZVPPall on C and H, and the energies' basis on other atoms.", "energies": "Single points on those structures, each with a search for lower electronic states, in x2c-TZVPPall (quadruple zeta from K on) with added diffuse functions, and with no counterpoise correction. Open shells are unrestricted, and so is a singlet where that lowers it. Each species has the spin that is lowest in ωB97M-V, which is the main method. ωB97M(2) is a double hybrid.", "CCSD(T)": "On restricted Hartree–Fock orbitals, in x2c-TZVPPall, plus MP2's change on going to x2c-QZVPPall with added diffuse functions. Hf to Hg instead have cc-pwCVTZ-PP and cc-pwCVQZ-PP, with core potentials. The valence is correlated, with any shells just under it, and the rest is frozen. It isn't extrapolated to a complete basis.", "thermal_terms": "An ideal gas at 1 bar, of rigid rotors with PBE0-D3(BJ)'s unscaled harmonic vibrations. The entropy of modes under about 100 cm⁻¹ is damped by Grimme's formula. Only one conformer counts, so entropies and free energies of floppy molecules are rough. All the methods share these terms, and the spin–orbit shift.", "charges_and_bond_orders": "Intrinsic charges and spin populations come from the DFT code's own form of intrinsic atomic orbitals, and bond orders are Wiberg–Mayer indices in similar orbitals.", "spin_orbit_coupling": "Only degenerate radicals' first-order lowering is counted, from their PBE0 orbitals, or for a free atom from the DFT code's built-in PBE atom."}, "check_against_measurements": "This reaction counts as unchecked, as the check had too few cases like it. On 20 measured enthalpies of splitting dimers (halides of Li, Na, K, Al, Ga, In, Sn and Fe, and Al2Me6), ωB97M-V is off by a mean of 5 kJ/mol (3.1%), and passes the marks that were set beforehand.", "check_of_the_search": "Of 139 random reactions that were searched again, with 2.5 times the effort and other random starts, 0 of 263 species and 2 of 32 saddles came out over 4 kJ/mol lower. The largest fall in a barrier was 41 kJ/mol (13%). The reaction enthalpies moved by a mean of 0.1 kJ/mol (0.04%). That leaves out 1 whose repeat hadn't ended.", "products_less_reactants": {"enthalpy_at_298_K_kJ_per_mol": {"ωB97M-V": 242.4, "PBE0-D3(BJ)": 241.3, "r²SCAN-D4": 244.8, "ωB97M(2)": 240.4, "CCSD(T)": 247.4}, "agreement": "The 5 values agree on its sign. They span 7 kJ/mol, or 3% of ωB97M-V's.", "its_parts_kJ_per_mol": {"ωB97M-V electronic energy": 249.3, "spin–orbit shift": 0.0, "PBE0-D3(BJ) zero-point energy": -8.7, "heating to 298 K": 1.8}, "PBE0-D3(BJ)_entropy_at_298_K_J_per_mol_K": 216, "ωB97M-V_Gibbs_energy_at_1_bar_kJ_per_mol": {"298 K": 178, "500 K": 134, "700 K": 90}, "D3(BJ)_dispersion's_part_of_PBE0's_value_kJ_per_mol": 23.8}, "ceilings_on_the_rate": {"method": "A rough ceiling, as no path was searched: the equilibrium constant, times the rate at which the two products would rejoin if every collision of hard spheres 5 Å across did so, and at most kT/h. A barrier to rejoining, a change of spin or the need to line up makes the real rate lower, perhaps by powers of ten. It's the forward rate alone, in the high-pressure limit, so a small molecule at a reactor's pressure can be far slower, and a surface far faster. The rates aren't checked against measurements, and an error of 10 kJ/mol changes one 8-fold at 300 °C. The methods share their entropies, whose error can be tenfold too, and isn't in the spread.", "200 °C": {"log10_of_the_rate_per_s": {"ωB97M-V": -5.9, "PBE0-D3(BJ)": -5.8, "r²SCAN-D4": -6.2, "ωB97M(2)": -5.7, "CCSD(T)": -6.5}, "spread_across_methods_in_powers_of_ten": 0.8, "in_ωB97M-V": {"set_by": "the products' parting", "ΔH_kJ_per_mol": 240, "log10_of_the_prefactor_of_exp(−ΔH/RT)_per_s": 20.6}}, "300 °C": {"log10_of_the_rate_per_s": {"ωB97M-V": -1.3, "PBE0-D3(BJ)": -1.2, "r²SCAN-D4": -1.5, "ωB97M(2)": -1.1, "CCSD(T)": -1.8}, "spread_across_methods_in_powers_of_ten": 0.6, "in_ωB97M-V": {"set_by": "the products' parting", "ΔH_kJ_per_mol": 239, "log10_of_the_prefactor_of_exp(−ΔH/RT)_per_s": 20.4}}, "400 °C": {"log10_of_the_rate_per_s": {"ωB97M-V": 1.9, "PBE0-D3(BJ)": 2.0, "r²SCAN-D4": 1.7, "ωB97M(2)": 2.1, "CCSD(T)": 1.5}, "spread_across_methods_in_powers_of_ten": 0.5, "in_ωB97M-V": {"set_by": "the products' parting", "ΔH_kJ_per_mol": 237, "log10_of_the_prefactor_of_exp(−ΔH/RT)_per_s": 20.3}}}, "species": [{"species": "[AlMe2(OMe)]2", "name": "methoxodimethylaluminium dimer", "formula": "C6H18Al2O2", "spin": "singlet", "starts_relaxed": {"by the learned potential": 64, "by DFT, until clearly higher": 3}, "in_PBE0-D3(BJ)": {"bonds_to_the_centre": [{"ligand": "Me", "count": 4, "distances_Å": {"Al–C": 1.956}, "bond_order": 0.79, "relaxed_force_constant_N_per_m": 227, "ligand's_intrinsic_charge_e": -0.41}, {"ligand": "OMe", "count": 2, "binds": "bridging", "distances_Å": {"Al–O": [1.853, 1.854]}, "sum_of_those_bonds'_orders": 0.91, "ligand's_intrinsic_charge_e": -0.41}], "angles_degrees": {"C–Al–C": [122], "C–Al–O": [110, 113], "O–Al–O": [81]}, "distance_between_the_centres_Å": 2.815, "bond_order_between_the_centres": 0.04, "centre's_charge_e": {"intrinsic": 1.23, "Bader": 2.41}, "dipole_moment_D": 0.05, "highest_filled_level_eV": -7.03, "orbital_gap_eV": 6.64, "zero_point_energy_kJ_per_mol": 601.3, "entropy_at_298_K_J_per_mol_K": 565, "strongest_harmonic_infrared_bands_[cm⁻¹,km/mol]": [[629, 202], [717, 561], [724, 238], [1120, 458], [1222, 181]], "atoms_Å": "Al 0.000 0.000 0.000; C -1.308 0.448 1.384; H -0.916 0.247 2.386; H -2.233 -0.126 1.279; H -1.579 1.509 1.369; C 1.756 0.857 -0.079; H 1.663 1.940 -0.206; H 2.336 0.707 0.837; H 2.361 0.486 -0.912; C -1.823 0.776 -2.158; O -0.844 -0.104 -1.647; H -2.307 0.334 -3.031; H -1.357 1.716 -2.461; H -2.587 0.982 -1.405; Al -0.714 -1.933 -1.918; C 0.553 -2.426 -3.325; H 0.148 -2.206 -4.319; H 1.500 -1.887 -3.238; H 0.782 -3.496 -3.320; C -2.486 -2.753 -1.803; H -2.421 -3.840 -1.699; H -3.084 -2.566 -2.701; H -3.060 -2.381 -0.948; C 1.135 -2.701 0.235; O 0.165 -1.821 -0.292; H 1.971 -2.136 0.654; H 0.696 -3.320 1.020; H 1.525 -3.350 -0.553"}}, {"species": "AlMe2(OMe)", "name": "methoxodimethylaluminium", "formula": "C3H9AlO", "spin": "singlet", "starts_relaxed": {"by the learned potential": 24, "by DFT, until clearly higher": 1}, "in_PBE0-D3(BJ)": {"bonds_to_the_centre": [{"ligand": "Me", "count": 2, "distances_Å": {"Al–C": 1.944}, "bond_order": 0.83, "relaxed_force_constant_N_per_m": 237, "ligand's_intrinsic_charge_e": -0.38}, {"ligand": "OMe", "count": 1, "distances_Å": {"Al–O": 1.696}, "bond_order": 0.81, "relaxed_force_constant_N_per_m": 389, "ligand's_intrinsic_charge_e": -0.49}], "angles_degrees": {"C–Al–C": [125], "C–Al–O": [116, 119]}, "centre's_charge_e": {"intrinsic": 1.27, "Bader": 2.36}, "dipole_moment_D": 0.92, "highest_filled_level_eV": -7.52, "orbital_gap_eV": 7.09, "zero_point_energy_kJ_per_mol": 296.3, "entropy_at_298_K_J_per_mol_K": 391, "strongest_harmonic_infrared_bands_[cm⁻¹,km/mol]": [[722, 129], [786, 166], [1173, 117], [1227, 180], [2994, 89]], "atoms_Å": "Al 0.000 0.000 0.000; C -1.422 0.202 -1.310; H -2.176 -0.582 -1.221; H -1.022 0.168 -2.329; H -1.923 1.169 -1.208; C 1.491 1.240 0.220; H 2.348 0.927 -0.385; H 1.839 1.296 1.255; H 1.230 2.252 -0.102; C 0.733 -1.866 2.010; O -0.082 -1.376 0.989; H 1.596 -1.219 2.213; H 0.161 -1.962 2.939; H 1.113 -2.859 1.750"}}], "notes_on_the_results": {"remarks": ["The dimer is bridged by 2 OMe."]}, "run_times": ["search over shapes, conformers and spins, with the learned potential OrbMol-v2, 2 runs (14 to 28 atoms): 75 to 378 s each on 4 vCPUs (AMD EPYC).", "PBE0-D3(BJ) relaxations and vibrations, in the DFT code (28 atoms): 433 s on 16 vCPUs (AMD EPYC).", "single points in four functionals, with PBE0's charges and bond orders, in the DFT code (28 atoms): 100 s on 16 vCPUs (AMD EPYC).", "PBE0-D3(BJ) relaxations and vibrations, in the DFT code (14 atoms): 105 s on 4 vCPUs (AMD EPYC).", "single points in four functionals, with PBE0's charges and bond orders, in the DFT code (14 atoms): 65 s on 4 vCPUs (AMD EPYC).", "CCSD(T) in a triple-zeta basis, and MP2 in a quadruple-zeta one, in the DFT code (28 atoms): 27 s on one H200.", "CCSD(T) in a triple-zeta basis, and MP2 in a quadruple-zeta one, in the DFT code (14 atoms): 40 s on 16 vCPUs (AMD EPYC)."]}